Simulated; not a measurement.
{"fragment": "Al(iPr-amd)I2", "formula": "AlC8H17N2I2", "abbreviations": {"iPr-amd": "N,N'-diisopropylacetamidinate, C8H17N2"}, "face": "θ-CuAl₂(101)", "about": "Part of a network of reactions for the thermal atomic layer deposition of CuAl2 on itself. The slab was cut from the crystal at rev-vdW-DF2's lattice (a = 6.044, c = 4.870 Å), and is 6.3 Å thick, with its lowest 42% of atoms held and Al and Cu outermost. In rev-vdW-DF2 its surface energy is 20% above that of the lowest face that was tried, (001), at chemical potentials midway between those of the film's equilibria with its two neighbouring solids. In rev-vdW-DF2's tests of this slab with Cl, CO and an adatom, a finer k-mesh than the energies' moved an energy of adsorption by up to 0.03 eV (2.5%), a wider cell (where the site was the same) by 0.01 eV (1.1%), and more held layers by 0.11 eV (10.4%), where the percentages are of those energies' mean size. By rev-vdW-DF2's static energies this ending would take up more Al even at the film's Al-poor limit, so a lone fragment here binds to a face that would probably be partly covered. The film is taken to be this form of the crystal, though it may grow in another, or be amorphous.", "method": "Plane-wave PAW DFT. rev-vdW-DF2 made the structures and vibrations, from starts that learned potentials proposed, and r²SCAN+rVV10, optB88-vdW and RPBE are single points on those structures. optB88-vdW is close kin to rev-vdW-DF2, so their agreement shows little, and RPBE has no dispersion, so it binds large fragments too weakly. A star marks what is adsorbed. Each fragment is alone in its cell on a clean face, where a film that grows is crowded and rough. Energies are electronic, with no zero-point energy unless they say so. The slab is Al64Cu32, with its lowest 40 atoms held, in a cell of 1.88 nm² by 25 Å, with a dipole correction. Its k-mesh is 2×2 shifted for structures and 2×2 shifted for energies, which are extrapolated from a Gaussian smearing of 0.2 eV. Each energy had a search for lower electronic states. rev-vdW-DF2's also tested for a magnet, and the other methods have spin only where it found one. Free molecules and solids were relaxed in rev-vdW-DF2 too, in cells and meshes of their own, and each method has one cutoff for them and the slab. Atoms count as bonded within 1.22 times the sum of their covalent radii plus 0.1 Å, and hollows of different stacking aren't told apart. Wavenumbers are with the slab held still, so by the reduced mass the stretch of a bond to one of its atoms is too low, by up to about half where that atom is much the lighter.", "search": "The learned potential PET-MAD relaxed 112 starts, which were made by docking it at random sites. It then tried 96 changes to the lowest. Another learned potential relaxed 144 more starts. DFT relaxed 5 of the proposed structures.", "known_errors": ["Against 9 binding energies of H, O and small molecules on Ru, Rh and Ir, derived from measurements, the mean absolute error was 0.33 eV (29% of the mean size) in rev-vdW-DF2, 0.49 (43%) in r²SCAN+rVV10, 0.33 (29%) in optB88-vdW and 0.29 (25%) in RPBE. In rev-vdW-DF2, all of them were too strong. RPBE's error is mostly that of NH₃ and two alkanes, which it binds too weakly or not at all. In rev-vdW-DF2, 7 differences between them of over 0.2 eV (0.61 on average) were 25% off, and 100% had the right sign. So rev-vdW-DF2 missed our pass mark (0.2 eV and 25%, with differences under 50% off and 85% right in sign). Trends between faces are barely tested. No measured case had a halogen, a precursor or a large ligand, or was on Mo or a compound.", "In all 26 whole reactions that were checked against tabulated enthalpies (of metal halides, carbonyls and RuO₄), all four methods put the way from the gaseous precursor to the film too far uphill, by a mean 1.6 to 1.9 eV a molecule (47% to 57% of the mean size). Their spread doesn't show this error, and how it's shared among the steps is unknown.", "A random 75 early fragments were searched again, about three times as hard and from another seed. In rev-vdW-DF2 that found a state over 0.1 eV lower (3% of a mean formation energy) in 6 of them, by at most 0.8 eV. The larger ones among them had had about 50 to 65 starts on PET-MAD, where later ones have 112."], "first_starts_that_became_something_else_on_PET-MAD": {"Al(iPr-amd)I* + I*": 53, "Al(iPr-amd)* + 2 I*": 6}, "adsorption_energy_eV": {"reaction": "Al(iPr-amd)I2(g) → Al(iPr-amd)I2*", "rev-vdW-DF2": -1.34, "r²SCAN+rVV10": -1.51, "optB88-vdW": -1.46, "RPBE": 0.69, "range": "2.20 eV, 176% of their mean size (0.17 eV without RPBE)", "signs": "differ, but only by RPBE's"}, "formation_energy_eV": {"reaction": "Al(solid) + 8 CH4(g) + 2 NH3(g) + 2 HI(g) → Al(iPr-amd)I2* + 11.5 H2(g)", "rev-vdW-DF2": 1.91, "r²SCAN+rVV10": 2.47, "optB88-vdW": 1.44, "RPBE": 5.89, "range": "4.45 eV, 152% of their mean size (1.03 eV without RPBE)", "signs": "agree"}, "desorption": {"about": "Whole, by detailed balance with an ideal gas, assuming that every collision sticks with no barrier, on 15 sites a nm². It may react sooner. The adsorbate's atoms vibrate harmonically on a rigid slab, with imaginary modes and those under 50 cm⁻¹ raised to that, which understates the entropy of what is loosely bound.", "°C": [200, 300, 400], "rev-vdW-DF2_zero_point_change_on_adsorbing_eV": 0.03, "free_energy_of_adsorption_at_10_Pa_eV": {"rev-vdW-DF2": [0.28, 0.6, 0.92], "r²SCAN+rVV10": [0.11, 0.43, 0.76], "optB88-vdW": [0.16, 0.49, 0.81]}, "log10_rate_constant_per_s": {"rev-vdW-DF2": [6.5, 8.8, 10.4], "r²SCAN+rVV10": [4.7, 7.4, 9.2], "optB88-vdW": [5.3, 7.8, 9.6], "range": [1.8, 1.4, 1.2]}, "unbound_at_this_structure_or_too_weakly_bound_for_a_rate_in": ["RPBE"]}, "in_rev-vdW-DF2": {"bonded": "Al to 1 Al and 1 Cu; N to 1 Al; I to 1 Al", "bonds_to_the_slab_Å": {"Al1–Cu(s)": [2.37], "Al1–Al(s)": [3.12], "N18–Al(s)": [1.96], "I29–Al(s)": [2.85]}, "own_bonds_Å": {"C2–C6": 1.5, "Al1–N7": 1.94, "C6–N7": 1.35, "N7–C8": 1.49, "C8–C10": 1.53, "C8–C14": 1.54, "C6–N18": 1.34, "N18–C19": 1.49, "C19–C21": 1.53, "C19–C25": 1.53, "Al1–I29": 2.73, "Al1–I30": 2.59}, "bader_charge_e": -0.43, "bader_charges_e": {"Al1": 1.97, "C2": 0.02, "C6": 1.0, "N7": -1.37, "C8": 0.32, "C10": 0.01, "C14": 0.02, "N18": -1.37, "C19": 0.3, "C21": 0.02, "C25": 0.01, "I29": -0.7, "I30": -0.72}, "work_function_eV": {"clean": 4.58, "with_it": 4.14}, "d_band_centre_of_the_bonded_atoms_when_clean_eV": -3.3, "largest_move_of_a_slab_atom_Å": 0.42, "wavenumbers_cm-1": "19 27 31 43 57 61 69 74 84 92 118 119 136 141 166 192 195 209 227 246 257 260 271 291 318 327 361 383 413 425 434 510 564 574 711 780 813 866 901 903 917 928 929 985 1014 1027 1103 1106 1119 1122 1149 1164 1293 1297 1316 1336 1345 1349 1356 1371 1374 1407 1422 1423 1425 1430 1440 1443 1444 1448 1456 1460 1483 2809 2912 2929 2932 2943 2952 2977 2992 2997 3009 3010 3019 3021 3031 3031 3040 3118", "poses_and_their_eV_above_it_on_the_structures_mesh": [["Al to 1 Al and 1 Cu; N to 1 Al; I to 1 Al", 0.0], ["Al to 2 Al and 1 Cu; N to 1 Al; I to 1 Al", 0.09], ["Al to 1 Cu; N to 1 Al; I to 1 Al", 0.16]], "structure_Å": "Al1 0.00 0.00 1.93; C2 1.06 -3.24 4.20; H3 1.99 -2.93 4.69; H4 0.24 -3.05 4.90; H5 1.13 -4.32 4.00; C6 0.88 -2.46 2.92; N7 -0.25 -1.77 2.69; C8 -1.57 -2.20 3.24; H9 -2.29 -1.72 2.56; C10 -1.81 -3.71 3.11; H11 -2.88 -3.91 3.22; H12 -1.49 -4.07 2.12; H13 -1.28 -4.30 3.88; C14 -1.89 -1.68 4.65; H15 -1.55 -0.64 4.78; H16 -2.97 -1.70 4.81; H17 -1.43 -2.29 5.44; N18 1.85 -2.42 2.00; C19 3.27 -2.77 2.30; H20 3.76 -2.70 1.30; C21 3.96 -1.70 3.15; H22 5.03 -1.94 3.21; H23 3.56 -1.66 4.17; H24 3.85 -0.70 2.71; C25 3.54 -4.19 2.79; H26 4.58 -4.45 2.53; H27 3.44 -4.29 3.88; H28 2.89 -4.93 2.30; I29 -2.39 1.23 2.44; I30 1.46 1.29 3.63; Cu(s) 0.66 0.20 -0.34; Al(s) 1.47 -2.07 0.11; Al(s) -3.85 1.09 -0.01"}, "doubts": ["Some of these results are doubtful; see the notes after them."], "notes_on_the_results": {"doubts": ["In DFT 2 of its 5 starts didn't stay whole, and the lowest of those became Al(iPr-amd)I* + I*, so this minimum may be a high and short-lived one, whose energy is no guide to how strongly the face binds it."]}, "run_times": ["a search for a fragment's poses with the learned potential PET-MAD (126 atoms): 1,521 s on 16 vCPUs (Intel Xeon).", "relaxations with a learned potential, and not DFT (126 atoms): 38 s on one shared H100.", "rev-vdW-DF2 relaxation of a slab, 6 runs (96 to 126 atoms): 142 to 1,474 s each on 16 vCPUs (AMD EPYC, Intel Xeon).", "rev-vdW-DF2 single point on a slab, with a search for lower electronic states, 4 runs (96 to 126 atoms): 40 to 224 s each on 16 vCPUs (AMD EPYC, Intel Xeon).", "r²SCAN+rVV10 single point on a slab, with a search for lower electronic states, 2 runs (96 to 126 atoms): 136 to 141 s each on 16 vCPUs (AMD EPYC, Intel Xeon).", "optB88-vdW single point on a slab, with a search for lower electronic states, 2 runs (96 to 126 atoms): 31 to 68 s each on 16 vCPUs (AMD EPYC).", "RPBE single point on a slab, with a search for lower electronic states, 2 runs (96 to 126 atoms): 27 to 44 s each on 16 vCPUs (AMD EPYC, Intel Xeon).", "rev-vdW-DF2 force constants of an adsorbate by finite differences in the DFT code, 5 runs (126 atoms): 696 to 2,277 s each on 16 vCPUs (AMD EPYC, Intel Xeon)."]}